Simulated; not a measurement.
{"formula": "LaCrB4", "space_group": "Pbam", "property": "plasma frequency and Fermi velocity", "method": {"name": "r²SCAN", "program": "The DFT code and BoltzTraP2 26.3.1", "known_error": "In our tests on 28 metals, its plasma frequencies missed the measured ones by 13% in the median and were mostly too high, most of all in the magnets Fe and FeSn, at 1.7 and 2.6 times the measured."}, "notes": ["BoltzTraP2 interpolated the bands from 936 irreducible k-points. The sums over the Fermi surface are at 300 K, without spin–orbit coupling. The plasma frequency is Drude's, unscreened. All electrons are taken to have one mean free path λ, which isn't calculated. Correlations that make electrons heavier are left out.", "These are the figures of the magnetic order that is given, and can change much with that order.", "The remaining notes are on the crystal's structure and ground state.", "r²SCAN puts the magnetic metals Cr, Fe and Co too low in energy beside many of their compounds, so one that has been made can seem unstable, most of all where that element is among its competing phases.", "r²SCAN can give a metal moments that are too large, or that the real one lacks, and can choose the wrong order."], "caution": "Some of these results are doubtful; see the notes after them.", "structure": {"cell": {"a": 6.135, "b": 11.88, "c": 3.624}, "sites": [["La", "4g", 0.121, 0.152, 0], ["Cr", "4g", 0.1234, 0.4184, 0], ["B", "4h", 0.0238, 0.6854, 0.5], ["B", "4h", 0.1102, 0.5445, 0.5], ["B", "4h", 0.1458, 0.9669, 0.5], ["B", "4h", 0.2274, 0.8196, 0.5]], "relaxed_in": "r²SCAN", "starting_structure": "a guess, made by putting other elements into another crystal's structure, and relaxing or resizing it with learned potentials"}, "values": {"plasma_frequency_eV": 0.75, "rms_fermi_velocity_1e5_m_per_s": 2.18, "resistivity_times_mean_free_path_1e-16_ohm_m2": 197, "lowest_plasma_frequency_eV": 0.62, "highest_plasma_frequency_eV": 0.83, "resistivity_times_mean_free_path_along_best_axis_1e-16_ohm_m2": 169, "resistivity_times_mean_free_path_along_worst_axis_1e-16_ohm_m2": 269}, "ground_state": {"method": "r²SCAN", "program": "dft", "energy_above_hull_meV_per_atom": 39, "magnetic_order": "antiferromagnetic"}, "notes_on_the_results": {"notes": ["The plasma frequency is 0.83 eV along c, 0.79 along b and 0.62 along a, with a root mean square of 0.75. On their own k-mesh, these sums have 0.050 states per eV and atom at the Fermi level.", "The resistivity times λ is 169 × 10⁻¹⁶ Ω m² along c, 179 along b and 269 along a, with a harmonic mean of 197.", "In this method it has few carriers, whose number rests on a slight overlap of the bands, so these figures are only rough."]}, "run_times": {"this_property": ["r²SCAN single point with band energies, 8 runs (24 atoms, 324 k-points, spin-polarised): from 46 s (bands at 64 k-points) to 98 s (bands at 468 k-points) on 16 vCPUs (AMD EPYC), summing to 9.9 min.", "BoltzTraP2, band interpolation and Boltzmann transport, 4 runs (24 atoms, 8 bands): from 3 s (64 irreducible k-points) to 6 s (936 irreducible k-points) on 4 vCPUs (Intel Xeon), summing to 15 s.", "Together these used 2.7 vCPU-hours."]}}